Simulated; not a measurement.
{"property": "the formation energy and dipole of a step, from a vicinal face", "crystal": "NiAl, in the B2 structure", "terrace": "(110)", "step": "the step along [001]", "vicinal_face": "(320)", "PBEsol_sizes_ang": {"terraces' width": 10.12, "step's period": 2.86, "step's height": 2.02}, "series": ["The step along [001] on NiAl(110), by the terraces' width", "The step along [001] between (110) terraces, on the (320) faces of B2 crystals, by the crystal"], "method": "Plane-wave PAW DFT in VASP 6.6.1, in r²SCAN+rVV10, PBEsol, RPBE and LDA, with the datasets Al and Ni (made for PBE), a cutoff of 400 eV and 0.3 eV of first-order Methfessel–Paxton smearing, from which the energies are extrapolated to none. In rVV10, b is 11.95. PBEsol relaxed the atoms, keeping their symmetry, until no force passed 0.009 eV/Å, with rough real-space projectors and 30 k-points in the whole zone. Each method's energy is a single point on that structure, stretched to the method's own bulk lattice, on 144 k-points in PBEsol and as dense a mesh in the others. Each slab's energy includes a small correction for the truncation of its Ewald sum. The runs have no spin. There is no spin–orbit, zero-point or thermal term. No reconstruction was tried, though some real faces and edges have one.", "definitions": "A vicinal face is a regular staircase of terraces and steps, each one layer high. The step's energy is the face's energy less that of its terraces, for each period or length of step, so it includes the steps' interaction at this spacing. The terraces' part is read from a straight line through the energies of relaxed flat slabs of 4 to 13 layers, whose single points have 924 k-points, at as many Ni atoms for the area projected on the terrace. That fit, and the mean that gives the terrace's work function, weight the thicker slabs more. The edge can end at different rows of atoms, and 2 such endings are given, from the lowest in PBEsol up. No edge with partly filled rows or swapped atoms was tried. An edge with more or less Al has an energy that depends on the chemical potentials. It's given midway between the limits that the pure elements set at 0 K, and at each limit, though other compounds may narrow that range. The dipole is the fall in the work function from the flat terrace's, times the face's area for each period of step and the vacuum's permittivity, and is positive with its positive end outward. Each slab was cut from the bulk crystal with a centre of inversion, so that its two faces are alike, and no atom is held. Lengths are in Å, and atoms are listed from the outermost in. Neighbours are those within 2.98 Å as cut. An atom's move and the mean change in its distances to them are from the slab as cut. Its d centre is the mean energy of its filled d states, relative to the Fermi level.", "known_errors": "This method missed our check against 13 measured step energies, some of which are free energies at high temperature. r²SCAN+rVV10's median error was 17% (PBEsol 11%, LDA 14%, RPBE 41%), within our mark of 20%, but only 61% of clearly different pairs came in the right order, where we asked for 80%. Its eight values on Cu, Ag, Pt and Pb were all within 20%, and two on TiN(100) within 31%. On Nb(110) it was five times the measured value, whose surface probably held oxygen. Its dipoles were 28% under the measured one on Cu(111), and 76% under on Pt(111). In PBEsol tests, steps' energies on Cu(111), Cu(100), Ru(0001), Mo(110) and Ir(111) stayed within ±1.5% in slabs 16 to 24 Å thick. Al's were up to 17% higher at 18 Å than at 24 Å with a denser k-mesh and wider smearing, and their dipoles were up to 3.5 times as large, or of the other sign. From 24 to 36 Å, four of Al's then stayed within ±3%, though their dipoles still moved by 10 to 28%. One on Ir(110) varied by ±9% from 18 to 30 Å, one on Pb(100) by ±10% from 18 to 24 Å, and one on Pb(111) by ±13% from 18 to 36 Å. On wide terraces of Cu and Ag, a k-mesh 1.7 times as dense each way moved them by 1 to 3%. Relaxing in each method moved those on Cu, Ru, Mo and TiN(100) by at most 0.5%. None of 13 steps found a lower structure when shaken in a cell twice as long.", "endings": [{"ending": "the first, in which the atom with fewest neighbours is Al, with 8, and each period has 0.5 more Al atoms than the crystal and its terraces would have", "step_energy_meV_per_period": {"r²SCAN+rVV10": 302, "PBEsol": 298, "RPBE": 316, "LDA": 275}, "step_energy_meV_per_ang": {"r²SCAN+rVV10": 105.6, "PBEsol": 104.1, "RPBE": 108.5, "LDA": 97.1}, "agreement": "The methods agree on its sign, and their range is 14% of their mean.", "step_energy_at_the_Ni-rich_limit_meV_per_period": {"r²SCAN+rVV10": 646, "PBEsol": 638, "RPBE": 638, "LDA": 630}, "step_energy_at_the_Al-rich_limit_meV_per_period": {"r²SCAN+rVV10": -43, "PBEsol": -42, "RPBE": -6, "LDA": -79}, "changes_in_PBEsol's_energy_per_period_in_numerical_checks": {"a slab about 13 Å thick in place of 18": "-1 meV (0%)", "a k-mesh about 1.25 times as coarse each way": "+0 meV (0%)", "the two flat slabs of the nearest thicknesses in place of the line through all": "-2 meV (1%)"}, "trial_with_spin": "In r²SCAN+rVV10, on the relaxation's k-mesh and begun with 1 μB on each transition-metal atom, the thinner slab kept no moment over 0.05 μB.", "vicinal_face's_surface_energy_J_per_m2": {"r²SCAN+rVV10": 2.139, "PBEsol": 1.94, "RPBE": 1.577, "LDA": 2.004}, "vicinal_face's_work_function_eV": {"r²SCAN+rVV10": 4.57, "PBEsol": 4.5, "RPBE": 4.34, "LDA": 4.64}, "step_dipole_debye_per_period": {"r²SCAN+rVV10": 0.27, "PBEsol": 0.259, "RPBE": 0.234, "LDA": 0.266}, "change_in_PBEsol's_dipole_on_the_thinner_slab": "+0.007 debye (3%)", "in_PBEsol": {"missing_neighbours_per_period_beyond_the_terraces'": 2.0, "fall_in_the_step's_energy_by_relaxation_meV_per_period": 61, "slab": {"face": "(320)", "atoms": {"Al": 23, "Ni": 22}, "thickness_in_the_terrace's_layers": 8.8, "cell_ang": [[2.863, 0.0, 0.0], [0.0, 10.322, 0.0], [0.0, 0.0, 29.5]], "upper_face's_atoms_that_lack_neighbours": ["Al at 1.43 2.20 23.44; 8 neighbours; moved by +0.00 -0.18 -0.04; bonds -1.1%", "Ni at 0.00 0.35 22.93; 10 neighbours; moved by +0.00 -0.04 -0.15; bonds -2.0%; d centre -2.10 eV", "Al at 1.43 8.71 22.74; 10 neighbours; moved by +0.00 -0.03 +0.05; bonds +0.6%", "Ni at 0.00 6.82 22.15; 10 neighbours; moved by +0.00 +0.07 -0.14; bonds -2.1%; d centre -2.04 eV", "Al at 1.43 4.85 22.03; 11 neighbours; moved by +0.00 +0.09 +0.13; bonds +1.1%", "Ni at 0.00 2.88 21.58; 13 neighbours; moved by +0.00 +0.10 +0.08; bonds +0.7%; d centre -2.32 eV"]}}}, {"ending": "the second, in which the atom with fewest neighbours is Ni, with 8, and each period has 0.5 fewer Al atoms than the crystal and its terraces would have", "step_energy_meV_per_period": {"r²SCAN+rVV10": 980, "PBEsol": 922, "RPBE": 730, "LDA": 990}, "step_energy_meV_per_ang": {"r²SCAN+rVV10": 343.2, "PBEsol": 322.0, "RPBE": 250.3, "LDA": 348.8}, "agreement": "The methods agree on its sign, and their range is 29% of their mean.", "step_energy_at_the_Ni-rich_limit_meV_per_period": {"r²SCAN+rVV10": 636, "PBEsol": 582, "RPBE": 408, "LDA": 635}, "step_energy_at_the_Al-rich_limit_meV_per_period": {"r²SCAN+rVV10": 1325, "PBEsol": 1262, "RPBE": 1052, "LDA": 1345}, "changes_in_PBEsol's_energy_per_period_in_numerical_checks": {"a slab about 13 Å thick in place of 18": "+5 meV (0%)", "a k-mesh about 1.25 times as coarse each way": "-1 meV (0%)", "the two flat slabs of the nearest thicknesses in place of the line through all": "+0 meV (0%)"}, "trial_with_spin": "In r²SCAN+rVV10, on the relaxation's k-mesh and begun with 1 μB on each transition-metal atom, the thinner slab kept no moment over 0.05 μB.", "vicinal_face's_surface_energy_J_per_m2": {"r²SCAN+rVV10": 2.509, "PBEsol": 2.278, "RPBE": 1.793, "LDA": 2.398}, "vicinal_face's_work_function_eV": {"r²SCAN+rVV10": 4.73, "PBEsol": 4.69, "RPBE": 4.47, "LDA": 4.89}, "step_dipole_debye_per_period": {"r²SCAN+rVV10": 0.144, "PBEsol": 0.107, "RPBE": 0.13, "LDA": 0.076}, "change_in_PBEsol's_dipole_on_the_thinner_slab": "-0.001 debye (1%)", "in_PBEsol": {"missing_neighbours_per_period_beyond_the_terraces'": 2.0, "fall_in_the_step's_energy_by_relaxation_meV_per_period": 45, "slab": {"face": "(320)", "atoms": {"Ni": 23, "Al": 22}, "thickness_in_the_terrace's_layers": 9.2, "cell_ang": [[2.863, 0.0, 0.0], [0.0, 10.322, 0.0], [0.0, 0.0, 29.5]], "upper_face's_atoms_that_lack_neighbours": ["Ni at 0.00 2.29 23.31; 8 neighbours; moved by +0.00 -0.09 -0.17; bonds -2.4%; d centre -1.55 eV", "Al at 1.43 0.35 23.12; 10 neighbours; moved by +0.00 -0.04 +0.03; bonds +0.4%", "Ni at 0.00 8.75 22.56; 10 neighbours; moved by +0.00 +0.02 -0.13; bonds -1.5%; d centre -1.99 eV", "Al at 1.43 6.75 22.39; 10 neighbours; moved by +0.00 +0.00 +0.10; bonds +0.9%", "Ni at 0.00 4.80 21.89; 11 neighbours; moved by +0.00 +0.03 -0.01; bonds -0.4%; d centre -1.94 eV", "Al at 1.43 2.82 21.51; 13 neighbours; moved by +0.00 +0.04 +0.02; bonds -0.3%"]}}}], "terrace's_surface_energy_J_per_m2": {"r²SCAN+rVV10": 2.014, "PBEsol": 1.813, "RPBE": 1.44, "LDA": 1.889}, "terrace's_work_function_eV": {"r²SCAN+rVV10": 4.91, "PBEsol": 4.83, "RPBE": 4.63, "LDA": 4.99}, "crystal's_formation_energy_eV_per_formula_unit": {"r²SCAN+rVV10": -1.38, "PBEsol": -1.36, "RPBE": -1.29, "LDA": -1.42}, "bulk_lattices_ang": {"r²SCAN+rVV10": {"a": 2.857}, "PBEsol": {"a": 2.863}, "RPBE": {"a": 2.916}, "LDA": {"a": 2.837}}, "run_times": ["r²SCAN+rVV10 fit of a bulk lattice, in VASP, 3 runs (1 to 2 atoms): 113 to 470 s each on 16 vCPUs (AMD EPYC).", "PBEsol fit of a bulk lattice, in VASP, 3 runs (1 to 2 atoms): 15 to 123 s each on 16 vCPUs (AMD EPYC).", "RPBE fit of a bulk lattice, in VASP, 3 runs (1 to 2 atoms): 18 to 62 s each on 16 vCPUs (AMD EPYC, Intel Xeon).", "LDA fit of a bulk lattice, in VASP, 3 runs (1 to 2 atoms): 18 to 122 s each on 16 vCPUs (AMD EPYC).", "PBEsol relaxation of a slab, in VASP, 4 runs (33 to 45 atoms): 203 to 482 s each on 32 vCPUs (AMD EPYC).", "r²SCAN+rVV10 single point of a slab, in VASP, 4 runs (33 to 45 atoms): 166 to 2,422 s each on 32 vCPUs (AMD EPYC).", "PBEsol relaxation of a slab, in VASP, 10 runs (8 to 26 atoms): 165 to 1,260 s each on 16 vCPUs (AMD EPYC, Intel Xeon).", "r²SCAN+rVV10 single point of a slab, in VASP, 11 runs (8 to 26 atoms): 833 to 7,046 s each on 16 vCPUs (AMD EPYC, Intel Xeon).", "PBEsol single point of a slab, in VASP, 6 runs (33 to 45 atoms): 403 to 2,185 s each on 32 vCPUs (AMD EPYC, Intel Xeon).", "PBEsol single point of a slab, in VASP, 10 runs (8 to 26 atoms): 164 to 2,080 s each on 16 vCPUs (AMD EPYC).", "RPBE single point of a slab, in VASP, 2 runs (45 atoms): 934 to 1,302 s each on 32 vCPUs (AMD EPYC).", "RPBE single point of a slab, in VASP, 10 runs (8 to 26 atoms): 208 to 2,611 s each on 16 vCPUs (AMD EPYC).", "LDA single point of a slab, in VASP, 2 runs (45 atoms): 686 to 1,153 s each on 32 vCPUs (AMD EPYC).", "LDA single point of a slab, in VASP, 10 runs (8 to 26 atoms): 182 to 2,411 s each on 16 vCPUs (AMD EPYC, Intel Xeon)."]}